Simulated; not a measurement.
{"formula": "La4MnSe7", "space_group": "Cm", "property": "band gap and magnetic moments under pressure", "method": {"name": "r²SCAN+rVV10, from cells of slightly less and more volume with the shape and atoms relaxed, at 0 K", "program": "dft", "known_error": "In our tests of r²SCAN on nine mostly stiff crystals without moments, the gap's dE/d ln V was on average 1.0 eV from the measured one and its dE/dP 7 meV per GPa, though a soft crystal's error per GPa can be many times that, and those tests say nothing of a magnet's slopes."}, "notes": ["The remaining notes are on the crystal's structure and ground state.", "Without a U, the gap in r²SCAN+rVV10 of a compound with moments on an open d shell can be several times too narrow.", "r²SCAN+rVV10 can choose the wrong magnetic order, or give one to a crystal that really has none."], "structure": {"cell": {"a": 13.618, "b": 4.175, "c": 12.253, "beta": 105.72}, "sites": [["La", "2a", 0, 0, 0], ["La", "2a", 0.1083, 0, 0.4507], ["La", "2a", 0.3104, 0, 0.2194], ["La", "2a", 0.6934, 0, 0.8046], ["Mn", "2a", 0.8775, 0, 0.5823], ["Se", "2a", 0.0307, 0, 0.7725], ["Se", "2a", 0.2762, 0, 0.6614], ["Se", "2a", 0.3365, 0, 0.962], ["Se", "2a", 0.4762, 0, 0.5039], ["Se", "2a", 0.6614, 0, 0.0636], ["Se", "2a", 0.7394, 0, 0.3757], ["Se", "2a", 0.9646, 0, 0.2251]], "relaxed_in": "r²SCAN+rVV10", "starting_structure": "a guess, made by putting other elements into another crystal's structure, and relaxing or resizing it with learned potentials"}, "values": {"gap_slope_with_pressure_meV_per_GPa": null, "gap_slope_with_log_volume_eV": null, "least_direct_gap_slope_with_log_volume_eV": null, "log_moment_slope_with_log_volume": null, "hydrostatic_bulk_modulus_GPa": null}, "ground_state": {"method": "r²SCAN+rVV10", "program": "dft", "energy_above_hull_meV_per_atom": 69, "band_gap_eV": 1.09, "magnetic_order": "antiferromagnetic"}, "notes_on_the_results": {"notes": ["Under pressure the structure rearranges, with atoms moving by up to 0.22 Å, so the numbers that follow may be far off, and don't count as results. With 2% less and more volume (steps of 0.02 in ln V), and the shape and atoms relaxed, in the same magnetic order, the pressure changes by +1.19 and −1.01 GPa, which is a bulk modulus of 55.0 GPa. Each 1% of volume changes a by 0.22%, b by 0.23% and c by 0.59%, and the angles too. The r²SCAN+rVV10 gap changes by −74 meV when squeezed and by +51 meV when stretched. Those make no single slope. The squeezed side alone gives a dE/d ln V of 3.69 eV and the stretched side 2.55, and neither counts as a result. The least direct gap changes by −76 meV when squeezed and by +56 meV when stretched. Those make no single slope. The squeezed side alone gives a dE/d ln V of 3.82 eV and the stretched side 2.80, and neither counts as a result. The integral of the spin density's size, which is 0.41 μB per atom, changes by −0.23% when squeezed and by +0.21% when stretched, so d ln m/d ln V is 0.11."]}, "run_times": {"this_property": ["r²SCAN+rVV10 relaxation in a fixed cell, 11 runs (24 atoms, 72 k-points, spin-polarised): from 2.1 min (4 steps) to 4.4 min (9 steps) on 16 vCPUs, summing to 33 min.", "r²SCAN+rVV10 single point with band energies, 3 runs (24 atoms, 72 k-points, bands at 37 k-points, spin-polarised): 78 s to 1.7 min each on 16 vCPUs (AMD EPYC), summing to 4.4 min.", "Together these used 9.9 vCPU-hours."]}}